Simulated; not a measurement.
{"formula": "BaAu2Al3", "space_group": "Cmcm", "property": "orbital make-up of the electronic states", "method": {"name": "r²SCAN, with Löwdin's projections of the states", "program": "our DFT code", "known_error": "In our tests on 61 crystals, our DFT code and VASP agreed within 0.05 eV on a centre and 1 point on a share nine times in ten, but another choice of orbitals often changes a share by 10 to 60% of itself, and typically moves a centre by 0.1 eV, or by 0.3 for an early metal's d and 0.7 for a metal's p."}, "notes": ["Our DFT code projects the states on free atoms' orbitals, made orthogonal by Löwdin's method, and our own script averages over energy, so counts and shares are approximate.", "A shell's centre is the mean energy of the middle 80% of its filled states, over all its element's atoms, and its marks are the means around their 10% and 90% points. Its count includes its share of the bonds, so a formally empty shell has one too.", "Energies are from the Fermi level, and states are counted down to −12 eV, or −17 for Ba 5p and Al 3p. A shell may have gaps between its marks, so its centre is a mean and needn't be a level. Weight in a distant band can pull a mark far out, and the centre too.", "Densities of states are of both spins, and are converged to about 5%, except beside narrow peaks and in dips. Those at the Fermi level are averaged over about 0.1 eV, so beside a steep edge they take in its tail.", "The rest of the states lies in shells that aren't named, such as most elements' outer s, or in no orbital, as between the atoms. Most metals' empty p shells aren't projected on, so their neighbours' counts and shares take in part of that weight.", "The empty d shell of Ba is projected on for the shares, and not for the counts.", "The d shell of Ba is wide enough to take in part of the neighbours' states, so its weight at the Fermi level can be too high.", "These states are calculated without spin–orbit coupling, which would split Au 5d and Ba 5p."], "values": {"filled_shells": {"Ba 5p": {"electrons_per_atom": 5.9, "centre_eV": -14.06, "lower_mark_eV": -14.4, "upper_mark_eV": -13.2}, "Au 5d": {"electrons_per_atom": 9.6, "centre_eV": -5.89, "lower_mark_eV": -7.3, "upper_mark_eV": -4.1}, "Al 3p": {"electrons_per_atom": 2.6, "centre_eV": -3.47, "lower_mark_eV": -8.1, "upper_mark_eV": -0.7}}, "states_at_the_fermi_level_per_eV_per_atom": 0.21, "mean_states_per_eV_per_atom_in_ranges_from_the_fermi_level": {"−1.5 to 0 eV": 0.34, "−0.3 to 0 eV": 0.21, "0 to 0.3 eV": 0.25, "0 to 1.5 eV": 0.4}, "shares_at_the_fermi_level_percent": {"Al 3p": 47, "Ba 5d": 30, "Au 5d": 9, "the rest": 14}, "states_at_the_fermi_level_per_eV_per_atom_of_its_element": {"Ba 5d": 0.38, "Au 5d": 0.054, "Al 3p": 0.2}}, "structure": {"cell": {"a": 10.957, "b": 8.372, "c": 5.621}, "sites": [["Ba", "4c", 0, 0.1569, 0.25], ["Au", "8e", 0.2982, 0, 0], ["Al", "4c", 0, 0.5807, 0.25], ["Al", "8g", 0.1933, 0.7758, 0.25]], "relaxed_in": "r²SCAN", "starting_structure": "a calculated one from the Alexandria database"}, "ground_state": {"method": "r²SCAN", "program": "our DFT code", "energy_above_hull_meV_per_atom": 86, "magnetic_order": "none"}, "notes_on_the_results": {"notes": ["Within 1.5 eV of the Fermi level the density of states, per eV and atom and averaged over about 0.1 eV, is highest (0.65) at +1.45 eV. Within 1.5 eV of the Fermi level it is lowest (0.19) at −0.10 eV."]}, "run_times": {"this_property": ["Our DFT code, r²SCAN single point with density of states, 2 runs (12 atoms, 252 k-points, 1,200-point k-mesh for the density of states): 16 to 25 s each on 16 vCPUs.", "Of these, the runs added for the analysis of the shells (methods run: r²SCAN) used 4.3 vCPU-minutes.", "Of these, the runs added for the analysis of the Fermi level (methods run: r²SCAN) used 6.7 vCPU-minutes.", "A calculation may also rest on runs that weren't added for it."]}}